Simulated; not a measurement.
{"formula": "Ba8Ca2Mg", "space_group": "C2/m", "property": "magnetic moments under pressure", "method": {"name": "r²SCAN, from cells of slightly less and more volume with the shape and atoms relaxed, at 0 K", "program": "dft", "known_error": "In our tests of r²SCAN on three strongly magnetic metals, the net moment's fall with pressure was within 12% of the measured one in two of them, but three times too small in YFe₂, and in 29 crystals whose d ln m/d ln V was 1 or more, another meta-GGA found no magnetic order in half, and typically differed by a factor of two in the rest."}, "caution": "The crystal's structure or ground state is in some doubt; see the notes after the results.", "values": {"log_moment_slope_with_log_volume": null, "hydrostatic_bulk_modulus_GPa": null}, "structure": {"cell": {"a": 23.314, "b": 6.865, "c": 7.872, "beta": 87.55}, "sites": [["Ba", "4i", 0.0819, 0, 0.3982], ["Ba", "4i", 0.1605, 0, 0.8952], ["Ba", "4i", 0.2622, 0, 0.3373], ["Ba", "4i", 0.4597, 0, 0.2421], ["Ca", "4i", 0.3475, 0, 0.8061], ["Mg", "2a", 0, 0, 0]], "relaxed_in": "r²SCAN", "starting_structure": "a calculated one from the Alexandria database"}, "ground_state": {"method": "r²SCAN", "program": "dft", "energy_above_hull_meV_per_atom": 31, "magnetic_order": "ferromagnetic", "kind_of_order_is_decided_in_this_method": false}, "notes_on_the_results": {"notes": ["Under pressure the cell's shape doesn't follow smoothly, so the numbers that follow may be far off, and don't count as results. With 2% less and more volume (steps of 0.02 in ln V), and the shape and atoms relaxed, in the same magnetic order, the pressure changes by +0.16 and −0.20 GPa, which is a bulk modulus of 9.1 GPa. Each 1% of volume changes a by 0.26%, b by 0.21% and c by 0.53%, and the angles too. The integral of the spin density's size, which is 0.66 μB per atom, changes by −6.98% when squeezed and by −0.20% when stretched, but some spins turn over, so no slope is given.", "The remaining notes are on the crystal's structure and ground state.", "The crystal's relaxation moved far from the starting structure.", "Another structure of this formula, one from Alexandria in space group C2/m too but with its atoms arranged differently, lies 8 meV per atom below the crystal.", "The magnetic order is undecided, since a rougher run with opposed spins, which are slight within the atomic spheres, ended near or below parallel spins and wasn't followed up. DFT often gives a metal weak moments that the real one lacks, so this one's may not be real."]}, "run_times": {"this_property": ["r²SCAN relaxation in a fixed cell, 12 runs (11 atoms, 160 k-points, spin-polarised): from 85 s (2 steps) to 4.0 min (5 steps) on 16 vCPUs (AMD EPYC), summing to 31 min."]}}